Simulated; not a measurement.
{"formula": "V4Mn2Ga3C3", "space_group": "C2/c", "property": "orbital make-up of the electronic states", "method": {"name": "r²SCAN, with Löwdin's projections of the states", "program": "our DFT code", "known_error": "In our tests on 61 crystals, our DFT code and VASP agreed within 0.05 eV on a centre and 1 point on a share nine times in ten, but another choice of orbitals often changes a share by 10 to 60% of itself, and typically moves a centre by 0.1 eV, or by 0.3 for an early metal's d and 0.7 for a metal's p."}, "notes": ["Our DFT code projects the states on free atoms' orbitals, made orthogonal by Löwdin's method, and our own script averages over energy, so counts and shares are approximate.", "A shell's centre is the mean energy of the middle 80% of its filled states, over all its element's atoms, and its marks are the means around their 10% and 90% points. Its count includes its share of the bonds, so a formally empty shell has one too.", "Energies are from the Fermi level, and states are counted down to −12 eV, or −17 for V 3d, Ga 4s, Ga 4p and C 2p. A shell may have gaps between its marks, so its centre is a mean and needn't be a level. Weight in a distant band can pull a mark far out, and the centre too.", "Densities of states are of both spins, and are converged to about 5%, except beside narrow peaks and in dips. Those at the Fermi level are averaged over about 0.1 eV, so beside a steep edge they take in its tail.", "The rest of the states lies in shells that aren't named, such as most elements' outer s, or in no orbital, as between the atoms. Most metals' empty p shells aren't projected on, so their neighbours' counts and shares take in part of that weight.", "The remaining notes are on the crystal's structure and ground state.", "r²SCAN can give a metal moments that are too large, or that the real one lacks, and can choose the wrong order."], "values": {"filled_shells": {"V 3d": {"electrons_per_atom": 3.9, "centre_eV": -2.76, "lower_mark_eV": -6.8, "upper_mark_eV": -0.5}, "Mn 3d": {"electrons_per_atom": 5.6, "centre_eV": -2.99, "lower_mark_eV": -5.4, "upper_mark_eV": -1.0}, "Ga 4s": {"electrons_per_atom": 1.2, "centre_eV": -6.75, "lower_mark_eV": -9.9, "upper_mark_eV": -3.1}, "Ga 4p": {"electrons_per_atom": 2.3, "centre_eV": -3.73, "lower_mark_eV": null, "upper_mark_eV": -1.3}, "C 2p": {"electrons_per_atom": 3.3, "centre_eV": -4.77, "lower_mark_eV": -6.4, "upper_mark_eV": -2.7}}, "states_at_the_fermi_level_per_eV_per_atom": 0.41, "mean_states_per_eV_per_atom_in_ranges_from_the_fermi_level": {"−1.5 to 0 eV": 0.46, "−0.3 to 0 eV": 0.37, "0 to 0.3 eV": 0.56, "0 to 1.5 eV": 0.75}, "shares_at_the_fermi_level_percent": {"V 3d": 67, "Mn 3d": 20, "Ga 4p": 7, "C 2p": 3, "Ga 4s": 1, "the rest": 3}, "states_at_the_fermi_level_per_eV_per_atom_of_its_element": {"V 3d": 0.83, "Mn 3d": 0.49, "Ga 4s": 0.015, "Ga 4p": 0.12, "C 2p": 0.049}}, "structure": {"cell": {"a": 8.746, "b": 5.035, "c": 13.134, "beta": 103.03}, "sites": [["V", "8f", 0.1118, 0.0873, 0.085], ["V", "8f", 0.2231, 0.082, 0.4149], ["Mn", "8f", 0.0512, 0.4179, 0.9093], ["Ga", "4e", 0, 0.9227, 0.25], ["Ga", "8f", 0.1686, 0.4158, 0.2505], ["C", "4c", 0.25, 0.25, 0], ["C", "8f", 0.0842, 0.2476, 0.5001]], "relaxed_in": "r²SCAN", "starting_structure": "a calculated one from the Open Quantum Materials Database"}, "ground_state": {"method": "r²SCAN", "program": "our DFT code", "energy_above_hull_meV_per_atom": 46, "magnetic_order": "ferromagnetic"}, "notes_on_the_results": {"notes": ["Part of Ga 4p lies far down, among the s bands, which pull its lower mark down to −8.4 eV, so that isn't given as a value.", "Within 1.5 eV of the Fermi level the density of states, per eV and atom and averaged over about 0.1 eV, is highest (1.01) at the upper end of that range. Within 1.5 eV of the Fermi level it is lowest (0.36) at −0.15 eV."]}, "run_times": {"this_property": ["Our DFT code, r²SCAN single point with density of states (24 atoms, 8×8×8 k-mesh, 16×16×16 k-mesh for the density of states, spin-polarised): 17 min on 16 vCPUs (Intel Xeon)."]}}